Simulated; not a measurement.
{"formula": "YCuSnSe3", "space_group": "Cmcm", "property": "orbital make-up of the electronic states", "method": {"name": "r²SCAN, with Löwdin's projections of the states", "program": "our DFT code", "known_error": "In our tests on 61 crystals, our DFT code and VASP agreed within 0.05 eV on a centre and 1 point on a share nine times in ten, but another choice of orbitals often changes a share by 10 to 60% of itself, and typically moves a centre by 0.1 eV, or by 0.3 for an early metal's d and 0.7 for a metal's p."}, "notes": ["Our DFT code projects the states on free atoms' orbitals, made orthogonal by Löwdin's method, and our own script averages over energy, so counts and shares are approximate.", "A shell's centre is the mean energy of the middle 80% of its filled states, over all its element's atoms, and its marks are the means around their 10% and 90% points. Its count includes its share of the bonds, so a formally empty shell has one too.", "Energies are from the valence-band top, and states are counted down to −12 eV, or −17 for Y 4d, Sn 5s, Sn 5p and Se 4p. A shell may have gaps between its marks, so its centre is a mean and needn't be a level. Weight in a distant band can pull a mark far out, and the centre too.", "The shares of the highest filled and the lowest empty state are means over any states that are degenerate with them. Those within 0.3 eV can differ, since a flatter band nearby can outweigh that state.", "The rest of the states lies in shells that aren't named, such as most elements' outer s, or in no orbital, as between the atoms. Most metals' empty p shells aren't projected on, so their neighbours' counts and shares take in part of that weight.", "The d shell of Y is wide enough to take in part of the neighbours' states, so its weight in the filled states can be too high.", "These states are calculated without spin–orbit coupling, which would split Se 4p and Sn 5p.", "The remaining notes are on the crystal's structure and ground state.", "r²SCAN puts Cu's and Ag's filled d levels too high, so such a compound's gap is typically 0.6 to 1.1 eV too narrow, and can close."], "structure": {"cell": {"a": 4.017, "b": 13.418, "c": 10.585}, "sites": [["Y", "4a", 0, 0, 0], ["Cu", "4c", 0, 0.4715, 0.25], ["Sn", "4c", 0, 0.7622, 0.25], ["Se", "4c", 0, 0.0823, 0.25], ["Se", "8f", 0, 0.3582, 0.0697]], "relaxed_in": "r²SCAN", "starting_structure": "a calculated one from the Open Quantum Materials Database"}, "values": {"filled_shells": {"Y 4d": {"electrons_per_atom": 1.9, "centre_eV": null, "lower_mark_eV": null, "upper_mark_eV": -0.9}, "Cu 3d": {"electrons_per_atom": 9.7, "centre_eV": -2.04, "lower_mark_eV": -3.4, "upper_mark_eV": -0.8}, "Sn 5s": {"electrons_per_atom": 1.9, "centre_eV": -5.99, "lower_mark_eV": -8.0, "upper_mark_eV": -1.4}, "Sn 5p": {"electrons_per_atom": 1.5, "centre_eV": null, "lower_mark_eV": null, "upper_mark_eV": -1.5}, "Se 4p": {"electrons_per_atom": 4.7, "centre_eV": -2.87, "lower_mark_eV": -4.9, "upper_mark_eV": -0.8}}, "shares_within_0.3_eV_of_the_valence_band_top_percent": {"Se 4p": 56, "Cu 3d": 29, "Sn 5s": 6, "Y 4d": 4, "Sn 5p": 2, "the rest": 3}, "shares_within_0.3_eV_of_the_conduction_band_bottom_percent": {"Sn 5p": 46, "Y 4d": 28, "Se 4p": 12, "Cu 3d": 3, "the rest": 11}, "shares_of_the_highest_filled_state_percent": {"Se 4p": 57, "Cu 3d": 25, "Sn 5s": 8, "Y 4d": 6, "Sn 5p": 1, "the rest": 3}, "shares_of_the_lowest_empty_state_percent": {"Sn 5p": 48, "Y 4d": 27, "Se 4p": 10, "Cu 3d": 3, "the rest": 12}}, "ground_state": {"method": "r²SCAN", "program": "our DFT code", "energy_above_hull_meV_per_atom": 47, "magnetic_order": "none"}, "notes_on_the_results": {"notes": ["Part of Y 4d lies far down, among the s bands, which pull its lower mark down to −11.6 eV, and can pull its centre too, which comes out at −3.55 eV, so neither is given as a value.", "Part of Sn 5p lies far down, among the s bands, which pull its lower mark down to −12.1 eV, and can pull its centre too, which comes out at −4.38 eV, so neither is given as a value."]}, "run_times": {"this_property": ["Our DFT code, r²SCAN single point with density of states (12 atoms, 147 k-points, 1,350-point k-mesh for the density of states): 53 s on 16 vCPUs (AMD EPYC)."]}}